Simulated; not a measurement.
{"formula": "Pd6AuAl2", "space_group": "C2/m", "property": "Mössbauer parameters", "of": {"nucleus": "197Au"}, "method": {"name": "r²SCAN", "program": "dft", "known_error": "Those of linear gold(I) were 11 to 38% too small, and those of square-planar gold(III) up to 1.9 mm/s off, most of all where the measured one is near zero."}, "notes": ["Spin–orbit coupling is left out, which can move the gradients at and beside Au. In our tests it moved some heavy elements' by next to nothing, and Bi's in Bi₂Se₃ by over half.", "Where the asymmetry is near 1, the signs and Vzz's axis say little."], "values": {"sites": {"Au": {"isomer_shift_mm_per_s": null, "quadrupole_splitting_mm_per_s": 1.31, "Vzz_1e21_V_per_m2": 10.8, "asymmetry": 0.96, "Vzz_axis": "along b"}}}, "structure": {"cell": {"a": 8.589, "b": 3.889, "c": 8.302, "beta": 104.58}, "sites": [["Pd", "4i", 0.0083, 0, 0.3298], ["Pd", "4i", 0.3285, 0, 0.1161], ["Pd", "4i", 0.3368, 0, 0.4475], ["Au", "2a", 0, 0, 0], ["Al", "4i", 0.3202, 0, 0.7635]], "relaxed_in": "r²SCAN", "starting_structure": "a calculated one from the Alexandria database"}, "ground_state": {"method": "r²SCAN", "program": "dft", "energy_above_hull_meV_per_atom": 59, "magnetic_order": "none"}, "notes_on_the_results": {"notes": ["The parameters are for atoms at rest. Velocities are for the γ ray of 77.3 keV. The splitting has the sign of eQVzz, for the ground level's tabulated quadrupole moment Q of +547 mb (Stone, IAEA, INDC(NDS)-0833, 2021).", "At Au the isomer shift comes out as +1.57 mm/s.", "By Löwdin's projections in the DFT code, Au's d orbitals hold 9.67 electrons, and dxy + dx²−y² − (dxz + dyz)/2 − dz² is 0.00, with z along the axis of Vzz. These counts move charge from anions to cations, so they compare only between sites with like neighbours, and to about 0.03 electron. A positive imbalance makes Vzz more positive, but uneven p orbitals, which aren't counted, often outweigh it.", "The isomer shift is against a source in Pt, from the density at the nucleus by a straight line that is fitted to the measured shifts of 12 sites. It misses those by nearly a fifth of their range, so the shift isn't given as a value."]}, "run_times": {"this_property": ["r²SCAN single point with electric field gradients (9 atoms, 3,072 k-points): 37 s on 16 vCPUs (Intel Xeon).", "r²SCAN single point with electric field gradients on a coarser k-mesh as a check (9 atoms, 1,440 k-points): 2.6 min on 4 vCPUs (Intel Xeon).", "r²SCAN single point (9 atoms, 675 k-points): 21 s on 16 vCPUs (Intel Xeon).", "Together these used 26 vCPU-minutes."]}}